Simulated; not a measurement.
{"formula": "LiVO(AsO4)", "space_group": "Pnma", "property": "relaxed structure and formation energy", "method": {"name": "r²SCAN+U (U = 1 eV on V)", "program": "dft", "known_error": "On oxides and halides with a U in our tests, it missed measured formation enthalpies by 0.03 eV per atom and volumes by 1% on average. Its competing phases and elements may have used one too. Put on one zero, their energies agreed within 0.13 meV per atom in nine of ten, but about one magnetic run in fifty ended in another state."}, "notes": ["A learned potential took the relaxation's first steps, and DFT finished it. No distortion of lower symmetry was looked for, except any that an order of spins or orbitals brings, so the crystal may be unstable against one.", "The hull is built from a list of measured and predicted phases of these elements, in the same method. Most of those were relaxed by a learned potential and then loosely by DFT, which in a few left the potential's cell as it was.", "The energies of the metals with a U, and of O₂, F₂ and Cl₂, each have a shift that is fitted to measured formation enthalpies.", "A label such as O1 counts that element's sites, in the structure's order.", "The formation energy is relative to bcc Li, V's fitted energy, black As (not its usual form) and O₂'s fitted energy.", "Our list of phases has no other structure of this formula, so none was compared.", "In our tests on six oxides and oxyhalides of Ti or V with one d electron, the gap in r²SCAN with a U was 0.1 to 0.7 eV too narrow in three, but about 0.8 too wide in the three whose measured gaps are only 0.1 to 0.2 eV.", "r²SCAN+U can choose the wrong magnetic order, or give one to a crystal that really has none.", "A U can give moments to a compound with one d electron that really has none, as it does the metal SrVO₃, and VO₂, whose ions really pair."], "caution": "Some of these results are doubtful; see the notes after them.", "structure": {"cell": {"a": 7.525, "b": 6.472, "c": 7.457}, "sites": [["Li", "4a", 0, 0, 0], ["V", "4c", 0.1723, 0.25, 0.2739], ["As", "4c", 0.3758, 0.25, 0.874], ["O", "4c", 0.0626, 0.25, 0.5055], ["O", "4c", 0.1885, 0.25, 1.0009], ["O", "4c", 0.3828, 0.25, 0.3313], ["O", "8d", 0.1266, 0.5451, 0.2346]], "relaxed_in": "r²SCAN+U (U = 1 eV on V)", "before_relaxation": {"source": "a measured one from the Crystallography Open Database", "space_group": "Pnma", "cell": {"a": 7.592, "b": 6.471, "c": 7.422}, "sites": [["Li", "4a", 0, 0, 0], ["V", "4c", 0.174, 0.25, 0.275], ["As", "4c", 0.376, 0.25, 0.872], ["O", "4c", 0.066, 0.25, 0.505], ["O", "4c", 0.184, 0.25, 0.997], ["O", "4c", 0.381, 0.25, 0.335], ["O", "8d", 0.128, 0.545, 0.235]]}}, "values": {"formation_energy_eV_per_atom": -2.085, "energy_above_hull_meV_per_atom": 0, "band_gap_eV": 1.85, "gap_is_direct": false, "least_direct_gap_eV": 1.9, "density_g_per_cm3": 3.89, "volume_Å3_per_atom": 11.35, "magnetic_order": "antiferromagnetic", "kind_of_order_is_decided_in_this_method": true, "net_moment_μB_per_formula_unit": 0.0, "dimensions_of_bonding": 3, "is_polar": false, "nearest_neighbours_Å": {"V–O": 1.64, "As–O": 1.67, "Li–O": 2.01}, "neighbours": {"Li": "6 O (2 at 2.01, 2 at 2.15 and 2 at 2.23 Å) [LiO₆ octahedron, uneven bonds, angles 73 to 107°]", "V": "6 O (1 at 1.64, 4 at 1.91 to 2.04 and 1 at 2.32 Å) [VO₆ octahedron, uneven bonds, angles 74 to 102°]", "As": "4 O (1 at 1.67, 2 at 1.69 and 1 at 1.70 Å) [AsO₄ tetrahedron, angles 104 to 114°]", "O1": "1 As at 1.67 Å and 1 V at 1.91 Å (As–O–V 148°)", "O2": "1 As at 1.70 Å, 1 V at 2.04 Å and 2 Li at 2.15 Å", "O3": "2 V at 1.64 and 2.32 Å and 2 Li at 2.23 Å", "O4": "1 As at 1.69 Å, 1 V at 1.96 Å and 1 Li at 2.01 Å"}, "shortest_distances_of_other_pairs_Å": {"Li–V": 2.91, "Li–Li": 3.24, "V–V": 3.78}, "lowest_mixture_of_other_formulas": [{"formula": "LiAsO3", "space_group": "R-3", "share_of_atoms": 0.469, "formation_energy_eV_per_atom": -1.805, "structure_is_from": "the Materials Project"}, {"formula": "V2O2(AsO4)", "space_group": "P2_12_12_1", "share_of_atoms": 0.281, "formation_energy_eV_per_atom": -2.12, "structure_is_from": "the Materials Project"}, {"formula": "LiV2O5", "space_group": "Pnma", "share_of_atoms": 0.25, "formation_energy_eV_per_atom": -2.46, "structure_is_from": "the Materials Project"}], "energy_above_that_mixture_meV_per_atom": -28}, "measured": ["Measured at an unlisted temperature: a = 7.592 Å, b = 6.471 Å and c = 7.422 Å (Gaubicher et al., Journal of Solid State Chemistry 150, 250, 2000; COD 1521050). The relaxed volume is 0.4% smaller. In the measured cell, the relaxed fractional coordinates put every atom within 0.05 Å of its measured place.", "Measured: volume 11.39 Å³/atom (diffraction)."], "notes_on_the_results": {"notes": ["Through its 6 O, Li shares faces with 2 V, edges with 2 Li, and corners with 2 V and 4 As. Through its 6 O, V shares faces with 2 Li, and corners with 2 Li, 2 V (V–O–V 145°) and 4 As. Through its 4 O, As shares corners with 4 Li and 4 V.", "The relaxed crystal is itself among the listed phases, one from the Materials Project, and the Materials Project or the COD lists a sample in its space group.", "Occupations of the d shells' natural orbitals, out of 1 for each spin, with U = 1 eV on V: V, majority 0.98, 0.35, 0.27 × 2, 0.24 and minority 0.31, 0.24, 0.22, 0.21, 0.09.", "The electrons with a U may settle in several states, and this is the lowest that a search found in this cell.", "The band gap is indirect, from a point near k = (0, 0, 0.33) to the zone-boundary point k = (0, 0.5, 0.5). The least direct gap lies at the zone-boundary point k = (0, 0.5, 0.5). Here k is in the reciprocal axes of the conventional cell."]}, "run_times": {"relaxation_and_ground_state": ["The learned potential PET-OMat, first guess at the structure, which DFT may not use (32 atoms): 9 s on 4 vCPUs (Intel Xeon).", "r²SCAN+U single point, 21 runs (spin-polarised): from 10 s (32 atoms, 36 k-points) to 52 s (32 atoms, 120 k-points) on 16 vCPUs (AMD EPYC), summing to 7.9 min.", "r²SCAN+U single point, 4 runs (32 atoms, light settings): from 18 s (36 k-points) to 39 s (32 k-points, spin-polarised) on 4 vCPUs (AMD EPYC), summing to 2.1 min.", "r²SCAN+U search for the lowest filling of the orbitals, 2 runs (32 atoms, 8 k-points, spin-polarised, light settings): 26 to 64 s each on 4 vCPUs (AMD EPYC).", "r²SCAN+U relaxation (32 atoms, 36 k-points, spin-polarised, 8 steps): 27 s on 16 vCPUs (AMD EPYC).", "r²SCAN+U single point with band energies, 2 runs (32 atoms, 120 k-points, spin-polarised): 65 s (bands at 55 k-points) and 67 s (bands at 28 k-points) on 16 vCPUs (AMD EPYC).", "Together these used 3.1 vCPU-hours."]}}